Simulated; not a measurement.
{"what": "The least recoil energy that knocks H off a surface, as in sputtering and in the ion step of plasma atomic layer etching", "surface": "bare Si(100), with buckled dimers (p(2×2)), then modified (added HF: 8 in the cell, or 6.8 per nm²)", "kick": "It's given to the H atom, along the outward normal.", "series": "Other records change the material, its ending, the modifier, its coverage, the kicked atoms or the angle.", "method": "Born–Oppenheimer molecular dynamics in plane-wave PAW DFT, with r²SCAN in VASP, a cutoff of 400 eV and no dipole correction. It has a shifted 2×2 mesh, Gaussian smearing of 0.08 eV, whose free energy it follows, and the PAW files F, H and Si.", "search": "The kicked atoms are given one common velocity, and the rest start still, at 0 K. Velocity Verlet moves them on VASP's forces, with no thermostat and a time step that keeps each move under about 0.1 Å. As bonds stretch, the electrons are solved again from spin-polarised starts, and a lower state is taken. A trial near the threshold then goes back to about where that state became the lower. The energy that it still gains is added to the outward motion of the kicked atoms and their ligands. A trial ends once the leading atom has turned back, or has come clear, with whatever it carries, by 2.5 Å more than the covalent radii's sum and at least 4 Å, or by 0.8 Å less once it's over the whole slab and pulled by under 0.2 eV/Å. One that does neither in 1.6 ps or 700 steps, or that nears the slab's next image, counts as not leaving. One that is clear counts as leaving if it has energy to spare. That is its kinetic energy along the normal, less the binding that remains and the numerical drift of the total energy, of which a hot molecule, or one with atoms that weren't kicked, is charged only its rise's share. The binding comes from the slab and the fragment calculated apart, each neutral and as it stands. Kicks are tried until one that takes it off and one that doesn't lie within 6%. That assumes that a stronger kick never does less, which can fail where the atom runs into others or can take them with it. Where that seemed likely, a weaker kick was tried too.", "limits": "This is one site and one direction, and counts only the first flight. What leaves is taken to be neutral, and the electrons stay in their lowest state that was found. Their total spin is free to change, which a real flight may be too quick for, and would then cost more. There are no vibrations, which would spread the threshold, and no spin–orbit coupling, which would lower it for a heavy open-shell atom. It isn't the ion energy at which sputtering begins, since an ion passes on only part of its energy, and that has to be turned outwards.", "check_against_measurements": "Three thresholds in r²SCAN were checked against electron-beam damage. A threshold's largest part is the energy to free an atom, which was checked by 24 elements' cohesive energies, without zero-point or spin–orbit terms. In r²SCAN those are a mean of 0.36 eV (6%) off, and the differences between elements 0.51 eV (25%), of which 94% have the right sign. The three thresholds meet the marks that were set beforehand, but those differences miss theirs, of 20%, so a comparison between elemental solids is rough. Its bonds to other elements weren't checked.", "slab": "F₈H₂₄Si₅₆, over 118 Å². The slab was cut from the bulk crystal, with 7 atomic layers and an H-capped back. The lowest 2 layers and their H are held. Of the surface before its modification: The p(2×2) buckling stands in for the real face's closely related c(4×2). The modified layer is the lowest, in r²SCAN+rVV10 in our DFT code, of those that learned potentials proposed after 16,973 trial structures. A plasma leaves a layer that is less ordered, and often thicker. Its lattice is r²SCAN+rVV10's, from our DFT code. Its free atoms were relaxed in r²SCAN in VASP, to a largest force of 0.04 eV/Å.", "threshold_in_r²SCAN": {"eV": 3.63, "between_eV": [3.535, 3.729], "found": "as the middle of those two kicks, to within 2.7%", "the_H_leaves_just_above_it_as": "H", "ratio_to_the_frozen_removal_energy": 1.04}, "the_kicked_atoms": {"about": "In r²SCAN, before the kick. Bonds are judged by distance, up to 1.25 times the covalent radii's sum, but none is counted between a compound's cations, and only one for an H on a non-metal. Bader's charges scatter by about 0.1 e between like atoms, and divide a bond between the host's own atoms unreliably.", "kicked_mass_Da": 1.0, "depth_of_the_H_under_the_highest_atom_Å": 1.88, "bonds_to_the_rest_Å": {"H–Si": [1.48]}, "Bader_charges_e": {"the_kicked_H": -0.58, "mean_of_the_atoms_that_hold_it": {"Si": 0.71}}, "the_slab's_gap_on_these_k_points_eV": 1.91}, "frozen_removal_energy": {"about": "The energy to take the kicked atoms far away with every atom frozen, theirs and the slab's, as single points on the r²SCAN structure. The slab and the free atoms are each neutral, and each the lowest that a few starting spins led to. The other methods start from r²SCAN's electronic states, and only rVV10 has long-range dispersion. Nothing relaxes, so it's more than a desorption energy.", "eV": {"r²SCAN": 3.51, "r²SCAN+rVV10": 3.52, "PBEsol": 3.52, "RPBE": 3.34, "HSE06": 3.5}, "the_methods": "agree that it costs energy", "spread_eV": 0.18, "spread_%_of_r²SCAN's": 5.2, "moments_in_r²SCAN_μB": {"free H": 1, "the slab that is left": 1.0}}, "trials_in_r²SCAN": [{"kick_eV": 3.535, "outcome": "the H turned back", "after_fs": 41, "steps_calculated": 39, "highest_rise_Å": 2.13, "gained_by_changes_of_spin_state_eV": 0.02, "drift_of_the_total_energy_%_of_the_kick": 0.1}, {"kick_eV": 3.729, "outcome": "H leaves", "after_fs": 64, "steps_calculated": 57, "highest_rise_Å": 4.6, "kinetic_energy_along_the_normal_eV": 0.14, "binding_that_remains_eV": 0.01, "spare_eV": 0.14, "gained_by_changes_of_spin_state_eV": 0.02, "drift_of_the_total_energy_%_of_the_kick": -0.1}, {"kick_eV": 5.211, "outcome": "H leaves", "after_fs": 18, "steps_calculated": 42, "highest_rise_Å": 3.72, "kinetic_energy_along_the_normal_eV": 1.64, "binding_that_remains_eV": 0.01, "spare_eV": 1.63, "gained_by_changes_of_spin_state_eV": 0.03, "drift_of_the_total_energy_%_of_the_kick": 0.0}], "the_slowest_flight_that_left": {"about": "In r²SCAN, after the kick of 3.729 eV. The rise, the kinetic energy and the pull are along the normal, for the centre of mass of the kicked atoms with any ligands that hung on them, less any that have broken away. Their moment is that within the PAW spheres, which hold only part of it.", "columns": ["fs", "rise_Å", "kinetic_energy_eV", "the_cell's_potential_energy_eV", "pull_back_eV_per_Å", "moment_μB"], "rows": [[2.13, 0.53, 2.59, 1.15, 3.05, 0.0], [4.97, 1.05, 1.1, 2.58, 2.51, 0.0], [9.29, 1.55, 0.48, 3.16, 0.77, 0.33], [15.43, 2.04, 0.23, 3.4, 0.29, 0.37], [23.41, 2.51, 0.15, 3.51, 0.09, 0.38], [33.91, 3.04, 0.13, 3.55, 0.0, 0.38], [42.91, 3.5, 0.14, 3.55, -0.01, 0.38], [53.41, 4.05, 0.14, 3.54, 0.0, 0.38], [62.41, 4.52, 0.14, 3.54, 0.01, 0.38]], "hardest_pull_eV_per_Å": 3.05, "at_a_rise_of_Å": 0.53, "as_H_comes_clear": {"angle_from_the_normal_deg": 13, "kinetic_energy_of_its_sideways_motion_eV": 0.01, "kinetic_energy_of_the_slab_eV": 0.04, "largest_move_of_an_atom_of_the_slab_Å": 0.08}}, "least_energy_of_a_particle_that_could_give_the_kick": {"about": "By the kinematics of one elastic head-on collision, from the r²SCAN threshold. They hold only for one direct hit from behind the atom, as by an electron that has crossed a thin foil, and aren't thresholds for a plasma's ions.", "an_ion_eV": {"He": 5.65, "Ne": 20.0, "Ar": 37.8, "Kr": 77.3, "Xe": 120.0}, "an_electron_keV": 1.67}, "tests_of_the_method": {"The frozen removal energy in r²SCAN on a Γ-centred 3×3 mesh": {"eV": 3.51, "difference_eV": 0.0, "difference_%": 0.0}}, "structure": {"about": "In Å, with atoms counted from 0.", "cell": [[10.872, 0.0, 0.0], [0.0, 10.872, 0.0], [0.0, 0.0, 26.2]], "symbols": ["Si", "Si", "Si", "Si", "Si", "Si", "Si", "Si", "Si", "Si", "Si", "Si", "Si", "Si", "Si", "Si", "H", "H", "H", "H", "H", "H", "H", "H", "H", "H", "H", "H", "H", "H", "H", "H", "Si", "Si", "Si", "Si", "Si", "Si", "Si", "Si", "Si", "Si", "Si", "Si", "Si", "Si", "Si", "Si", "Si", "Si", "Si", "Si", "H", "F", "Si", "Si", "Si", "Si", "Si", "Si", "Si", "Si", "Si", "Si", "Si", "Si", "Si", "Si", "Si", "Si", "Si", "Si", "Si", "Si", "H", "F", "H", "H", "H", "F", "F", "H", "F", "H", "H", "F", "F", "F"], "positions": [[5.436, 5.436, 2.928], [8.154, 8.154, 2.928], [5.436, 0.0, 2.928], [8.154, 2.718, 2.928], [0.0, 5.436, 2.928], [2.718, 8.154, 2.928], [0.0, 0.0, 2.928], [2.718, 2.718, 2.928], [9.513, 6.795, 4.287], [1.359, 9.513, 4.287], [9.513, 1.359, 4.287], [1.359, 4.077, 4.287], [4.077, 6.795, 4.287], [6.795, 9.513, 4.287], [4.077, 1.359, 4.287], [6.795, 4.077, 4.287], [4.622, 4.638, 2.007], [6.25, 6.233, 2.007], [7.356, 7.339, 2.007], [8.951, 8.968, 2.007], [4.644, 10.056, 2.0], [6.227, 0.815, 2.0], [7.338, 1.927, 2.0], [8.969, 3.509, 2.0], [0.791, 6.251, 2.0], [10.08, 4.62, 2.0], [3.533, 8.945, 2.0], [1.903, 7.362, 2.0], [0.814, 0.798, 2.007], [10.057, 10.074, 2.007], [1.92, 1.904, 2.007], [3.515, 3.532, 2.007], [8.15, 5.439, 5.641], [0.028, 8.123, 5.642], [8.133, 0.021, 5.641], [10.864, 2.726, 5.647], [1.357, 6.785, 7.087], [4.064, 9.517, 7.002], [1.353, 1.364, 6.996], [4.079, 4.071, 6.912], [-0.048, 5.41, 8.447], [2.738, 8.192, 8.425], [-0.034, -0.042, 8.286], [2.753, 2.753, 8.292], [4.166, 6.806, 9.69], [6.788, 9.423, 9.689], [4.011, 1.369, 9.714], [6.761, 4.159, 9.732], [-0.079, 2.698, 13.09], [5.939, 7.656, 10.931], [2.222, 0.47, 10.951], [5.387, 2.751, 11.006], [3.363, 6.022, 10.648], [-1.246, 3.777, 13.108], [13.583, 0.007, 5.641], [5.464, 2.689, 5.642], [13.567, -5.416, 5.643], [16.3, -2.712, 5.642], [6.802, 1.36, 7.084], [9.505, 4.086, 7.015], [6.792, -4.073, 6.988], [9.514, -1.365, 6.909], [5.401, -0.032, 8.415], [8.18, 2.761, 8.439], [5.401, -5.468, 8.28], [8.19, -2.688, 8.285], [9.605, 1.36, 9.702], [12.224, 3.985, 9.715], [9.45, -4.026, 9.743], [12.179, -1.319, 9.727], [5.156, -2.436, 12.977], [11.407, 2.175, 10.926], [7.642, -4.911, 10.978], [10.805, -2.656, 11.078], [12.994, 4.793, 10.682], [3.604, -2.748, 13.117], [7.98, -5.26, 12.379], [8.795, 0.587, 10.666], [9.941, -1.773, 11.907], [5.29, -0.857, 13.093], [6.323, 1.855, 11.951], [2.582, 0.12, 12.35], [5.866, -3.042, 14.256], [7.558, 10.233, 10.654], [11.639, -3.493, 11.979], [4.464, 3.624, 11.988], [-0.607, 1.43, 13.884], [1.11, 3.31, 13.939]], "held_atoms": [0, 1, 2, 3, 4, 5, 6, 7, 8, 9, 10, 11, 12, 13, 14, 15, 16, 17, 18, 19, 20, 21, 22, 23, 24, 25, 26, 27, 28, 29, 30, 31], "kicked_atoms": [76], "direction_of_the_kick": [0, 0, 1], "moves_of_over_0.2_Å_by_the_end_of_the_trial_at_3.729_eV": {"H 76": [-0.87, 0.97, 4.6]}}, "run_times": ["r²SCAN relaxation in VASP (88 atoms): 670 s on 32 vCPUs (AMD EPYC).", "single point in VASP (r²SCAN), 6 runs (87 to 88 atoms): 113 to 413 s each on 32 vCPUs (AMD EPYC, Intel Xeon).", "single points of a free atom or molecule in VASP, in several spin states (r²SCAN) (1 atoms): 19 s on 16 vCPUs (Intel Xeon).", "a leg of a r²SCAN trajectory in VASP, 3 runs (88 atoms): 2,816 to 4,579 s each on 32 vCPUs (AMD EPYC, Intel Xeon).", "single points in VASP (r²SCAN, r²SCAN+rVV10, PBEsol, RPBE), 2 runs (87 to 88 atoms): 151 to 256 s each on 32 vCPUs (Intel Xeon).", "single points of a free atom or molecule in VASP, in several spin states (r²SCAN, r²SCAN+rVV10, PBEsol, RPBE) (1 atoms): 44 s on 16 vCPUs (Intel Xeon).", "r²SCAN single point in VASP, with Bader's charges by critic2 (88 atoms): 179 s on 32 vCPUs (AMD EPYC).", "single points in VASP (r²SCAN, HSE06), 2 runs (87 to 88 atoms): 988 to 1,976 s each on 32 vCPUs (AMD EPYC).", "single points of a free atom or molecule in VASP, in several spin states (r²SCAN, HSE06) (1 atoms): 64 s on 16 vCPUs (AMD EPYC)."]}